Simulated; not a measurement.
{"formula": "YCu2Sb2O4S2", "space_group": "I4/mmm", "property": "electric field gradients and quadrupole couplings", "method": {"name": "r²SCAN+rVV10", "program": "dft", "known_error": "In our tests on 74 crystals, 83 quadrupole couplings of various elements lay typically 10% from the measured ones, and within 25% four times in five, though small ones can be far off."}, "notes": ["The gradients are for atoms at rest. Vzz is the tensor's principal value of largest size. A coupling is the size of eQVzz/h, for the isotope's tabulated quadrupole moment Q (Stone, IAEA, INDC(NDS)-0833, 2021).", "Spin–orbit coupling is left out, which can move the gradients at and beside Sb. In our tests it moved some heavy elements' by next to nothing, and Bi's in Bi₂Se₃ by over half."], "caution": "Some of these results are doubtful; see the notes after them.", "structure": {"cell": {"a": 3.743, "c": 23.435}, "sites": [["Y", "2a", 0, 0, 0], ["Cu", "4d", 0, 0.5, 0.25], ["Sb", "4e", 0, 0, 0.3952], ["O", "8g", 0, 0.5, 0.0599], ["S", "4e", 0, 0, 0.1909]], "relaxed_in": "r²SCAN+rVV10", "starting_structure": "a calculated one from the Alexandria database"}, "values": {"sites": {"Y": {"Vzz_1e21_V_per_m2": -4.73, "asymmetry": 0.0}, "Cu": {"Vzz_1e21_V_per_m2": 2.78, "asymmetry": 0.0, "Vzz_axis": "along c", "isotope": "63Cu", "quadrupole_coupling_size_MHz": 14.8, "highest_NQR_line_MHz": 7.4}, "Sb": {"Vzz_1e21_V_per_m2": -18.3, "asymmetry": 0.0, "isotope": "121Sb", "quadrupole_coupling_size_MHz": 240, "highest_NQR_line_MHz": 72.0}, "O": {"Vzz_1e21_V_per_m2": 7.58, "asymmetry": 0.98, "isotope": "17O", "quadrupole_coupling_size_MHz": 4.69, "highest_NQR_line_MHz": 1.25}, "S": {"Vzz_1e21_V_per_m2": -2.97, "asymmetry": 0.0, "isotope": "33S", "quadrupole_coupling_size_MHz": 4.99, "highest_NQR_line_MHz": 2.49}}}, "ground_state": {"method": "r²SCAN+rVV10", "program": "dft", "energy_above_hull_meV_per_atom": 31, "magnetic_order": "none"}, "notes_on_the_results": {"notes": ["By Löwdin's projections, Cu's d orbitals hold 9.70 electrons, and dxy + dx²−y² − (dxz + dyz)/2 − dz² is +0.07, with z along the axis of Vzz. These counts move charge from anions to cations, so they compare only between sites with like neighbours, and to about 0.03 electron. A positive imbalance makes Vzz more positive, but uneven p orbitals, which aren't counted, often outweigh it.", "At Y, Sb, O and S, a coarser mesh of k-points may change the gradient by up to a quarter, or by 0.04 × 10²¹ V/m² where it is small.", "Where the asymmetry is near 1, Vzz's sign and axis say little.", "The remaining notes are on the crystal's structure and ground state.", "The ground state's Fermi level lies about 0.3 eV below a gap of about 0.3 eV, with 1 hole between them for every 11 atoms."]}, "run_times": {"this_property": ["r²SCAN+rVV10 single point with electric field gradients, 2 runs (11 atoms): 12 s (1,152 k-points) and 17 s (675 k-points) on 16 vCPUs (Intel Xeon).", "r²SCAN+rVV10 single point (11 atoms, 675 k-points): 11 s on 16 vCPUs (Intel Xeon).", "Together these used 11 vCPU-minutes."]}}